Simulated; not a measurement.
{"formula": "CuSbSe2", "space_group": "Pnma", "property": "relaxed structure and formation energy", "method": {"name": "r²SCAN+rVV10", "program": "dft", "known_error": "On layered crystals in our tests, it missed measured formation enthalpies by 0.08 eV per atom and volumes by 1.9% on average. Its competing phases and elements may have used one too. Put on one zero, their energies agreed within 0.13 meV per atom in nine of ten, but about one magnetic run in fifty ended in another state."}, "notes": ["A learned potential took the relaxation's first steps, and DFT finished it. No distortion of lower symmetry was looked for, except any that an order of spins or orbitals brings, so the crystal may be unstable against one.", "The values with spin–orbit coupling rest on a further run, with no atom moved. All the others leave it out.", "The hull is built from a list of measured and predicted phases of these elements, in the same method. Most of those were relaxed by a learned potential and then loosely by DFT, which in a few left the potential's cell as it was.", "In our tests the cohesive energies of 22 transition metals missed by 0.4 eV per atom on average, and a compound carries its elements' errors in proportion.", "A label such as Se1 counts that element's sites, in the structure's order.", "The formation energy is relative to fcc Cu, rhombohedral Sb and trigonal Se.", "Our list of phases has no other structure of this formula, so none was compared.", "r²SCAN+rVV10 puts Cu's and Ag's filled d levels too high, so such a compound's gap is typically 0.6 to 1.1 eV too narrow, and can close."], "values": {"formation_energy_eV_per_atom": -0.246, "energy_above_hull_meV_per_atom": 0, "cohesive_energy_eV_per_atom": 3.33, "band_gap_eV": 0.71, "gap_is_direct": false, "least_direct_gap_eV": 0.8, "density_g_per_cm3": 6.06, "volume_Å3_per_atom": 23.5, "magnetic_order": "none", "formation_energy_with_spin_orbit_eV_per_atom": -0.241, "band_gap_with_spin_orbit_eV": 0.67, "least_direct_gap_with_spin_orbit_eV": 0.74, "dimensions_of_bonding": 2, "is_polar": false, "nearest_neighbours_Å": {"Cu–Se": 2.38, "Sb–Se": 2.6}, "neighbours": {"Cu": "4 Se (1 at 2.38 and 3 at 2.40 Å) [CuSe₄ tetrahedron]", "Sb": "5 Se (1 at 2.60, 2 at 2.72 and 2 at 3.21 Å) [1 more Se at 3.85 Å]", "Se1": "2 Cu at 2.38 and 2.40 Å (111° apart) and 2 Sb at 2.72 Å", "Se2": "2 Cu at 2.40 Å and 3 Sb (1 at 2.60 and 2 at 3.21 Å)"}, "shortest_distances_of_other_pairs_Å": {"Cu–Sb": 3.46, "Sb–Sb": 3.91, "Cu–Cu": 3.94}, "lowest_mixture_of_other_formulas": [{"formula": "Sb2Se3", "space_group": "Pnma", "share_of_atoms": 0.625, "formation_energy_eV_per_atom": -0.289, "structure_is_from": "the Materials Project"}, {"formula": "Cu3Se2", "space_group": "P-42_1m", "share_of_atoms": 0.312, "formation_energy_eV_per_atom": -0.182, "structure_is_from": "the Materials Project"}, {"formula": "Cu", "share_of_atoms": 0.062}], "energy_above_that_mixture_meV_per_atom": -8}, "measured": ["Measured: formation enthalpy -98.5 kJ/mol (298 K, EMF).", "Measured: formation enthalpy -98.4 kJ/mol, or -0.255 eV per atom (at 298 K, by electromotive force measurements).", "Measured: formation enthalpy -98.49 kJ/mol (powder, 298 K, EMF).", "Measured: optical gap 1.04 eV (taken as an indirect gap, at an unstated temperature, by diffuse reflectance, on a powder).", "Measured: optical gap 1.05 eV (orthorhombic, single crystal, solvothermally grown)."], "structure": {"cell": {"a": 6.347, "b": 3.969, "c": 14.923}, "sites": [["Cu", "4c", 0.2462, 0.25, 0.1716], ["Sb", "4c", 0.2749, 0.25, 0.9404], ["Se", "4c", 0.1213, 0.25, 0.3236], ["Se", "4c", 0.3756, 0.25, 0.5972]], "relaxed_in": "r²SCAN+rVV10", "before_relaxation": {"source": "a calculated one from the Materials Project", "space_group": "Pnma", "cell": {"a": 6.389, "b": 3.993, "c": 15.039}, "sites": [["Cu", "4c", 0.2463, 0.25, 0.1711], ["Sb", "4c", 0.2715, 0.25, 0.938], ["Se", "4c", 0.121, 0.25, 0.3229], ["Se", "4c", 0.3741, 0.25, 0.5978]]}}, "notes_on_the_results": {"notes": ["Through its 4 Se, Cu shares an edge with 1 Sb, and corners with 4 Cu (Cu–Se–Cu 111°) and 8 Sb. Through its 5 Se, Sb shares edges with 1 Cu and 4 Sb, and corners with 8 Cu.", "The strongest bonds, judged by their lengths, form layers, and the shortest contact between those is Sb–Se at 3.21 Å. The longer bonds between the layers would make it count as three-dimensional if all were about 0.1 Å shorter, so calling it layered says little about how firmly the layers hold.", "The relaxed crystal is itself among the listed phases, one from the Materials Project, and the Materials Project or the COD lists a sample in its space group.", "No moments survive from a start with parallel spins.", "The band gap is indirect, from the zone-boundary point k = (0, 0, 0.5) to a point near k = (0.5, 0.45, 0.5). The least direct gap lies at a point near k = (0.14, 0, 0). Here k is in the reciprocal axes of the conventional cell."]}, "run_times": {"relaxation_and_ground_state": ["r²SCAN+rVV10 single point, 2 runs (16 atoms): 14 s (30 k-points) and 19 s (24 k-points, spin-polarised) on 4 vCPUs (AMD EPYC).", "r²SCAN+rVV10 single point (16 atoms, 128 k-points): 10 s on 16 vCPUs (AMD EPYC).", "r²SCAN+rVV10 relaxation, 2 runs (16 atoms): 12 s (112 k-points, 2 steps) and 15 s (48 k-points, 10 steps) on 16 vCPUs (AMD EPYC).", "r²SCAN+rVV10 single point with band energies, 3 runs (16 atoms, 72 k-points): from 10 s (bands at 23 k-points) to 23 s (bands at 95 k-points) on 16 vCPUs, summing to 45 s.", "r²SCAN+rVV10 single point with band energies (16 atoms, 72 k-points, bands at 6 k-points): 19 s on 4 vCPUs (AMD EPYC).", "r²SCAN+rVV10+SOC single point with band energies (16 atoms, 30 k-points, bands at 15 k-points): 24 s on 16 vCPUs (Intel Xeon).", "Together these used 32 vCPU-minutes."]}}